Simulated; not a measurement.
{"formula": "Cu2HgGeS4", "space_group": "Pmn2_1", "property": "electric field gradients and quadrupole couplings", "method": {"name": "r²SCAN", "program": "dft", "known_error": "These runs use's own PAW data, which differ from the ground state's."}, "notes": ["The gradients are for atoms at rest. Vzz is the tensor's principal value of largest size. A coupling is the size of eQVzz/h, for the isotope's tabulated quadrupole moment Q (Stone, IAEA, INDC(NDS)-0833, 2021). A site's number counts its element's sites in the structure's order.", "Spin–orbit coupling is left out, which can move the gradients at and beside Hg. In our tests it moved some heavy elements' by next to nothing, and Bi's in Bi₂Se₃ by over half.", "We haven't compared a gradient at Hg with measurement, so the known error doesn't cover it.", "The remaining notes are on the crystal's structure and ground state.", "The ground state's two gaps alone don't show whether spin–orbit coupling has inverted the bands.", "r²SCAN puts Cu's and Ag's filled d levels too high, so such a compound's gap is typically 0.6 to 1.1 eV too narrow, and can close."], "caution": "Some of these results are doubtful; see the notes after them.", "values": {"sites": {"Cu": {"Vzz_1e21_V_per_m2": 1.26, "asymmetry": 0.86, "isotope": "63Cu", "quadrupole_coupling_size_MHz": 6.69, "highest_NQR_line_MHz": 3.73}, "Hg": {"Vzz_1e21_V_per_m2": 5.3, "asymmetry": 0.64, "Vzz_axis": "at 74° to its shortest bond (to S)", "isotope": "201Hg", "quadrupole_coupling_size_MHz": 49.6, "highest_NQR_line_MHz": 26.4}, "Ge": {"Vzz_1e21_V_per_m2": 0.57, "asymmetry": 0.04, "isotope": "73Ge", "quadrupole_coupling_size_MHz": 2.71, "highest_NQR_line_MHz": 0.452}, "S1": {"Vzz_1e21_V_per_m2": 11.0, "asymmetry": 0.73, "isotope": "33S", "quadrupole_coupling_size_MHz": 18.5, "highest_NQR_line_MHz": 10.0}, "S2": {"Vzz_1e21_V_per_m2": 12.3, "asymmetry": 0.41, "isotope": "33S", "quadrupole_coupling_size_MHz": 20.6, "highest_NQR_line_MHz": 10.6}, "S3": {"Vzz_1e21_V_per_m2": 10.7, "asymmetry": 0.58, "isotope": "33S", "quadrupole_coupling_size_MHz": 18.0, "highest_NQR_line_MHz": 9.5}}}, "structure": {"cell": {"a": 7.705, "b": 6.544, "c": 6.315}, "sites": [["Cu", "4b", 0.2494, 0.17, 0], ["Hg", "2a", 0, 0.3448, 0.4949], ["Ge", "2a", 0, 0.6776, 0.0033], ["S", "2a", 0, 0.3433, 0.0911], ["S", "2a", 0, 0.7089, 0.6479], ["S", "4b", 0.2297, 0.8447, 0.1381]], "relaxed_in": "r²SCAN", "starting_structure": "a calculated one from the Materials Project"}, "ground_state": {"method": "r²SCAN", "program": "dft", "energy_above_hull_meV_per_atom": 1, "magnetic_order": "none"}, "notes_on_the_results": {"notes": ["Where the asymmetry is near 1, Vzz's sign and axis say little."]}, "run_times": {"this_property": ["r²SCAN single point with electric field gradients (16 atoms, 120 k-points): 38 s on 4 vCPUs (Intel Xeon)."]}}